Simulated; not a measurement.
{"formula": "Y6Cu2N", "space_group": "P2_1/c", "property": "electric field gradients and quadrupole couplings", "method": {"name": "r²SCAN", "program": "dft", "known_error": "In our tests on 74 crystals, 83 quadrupole couplings of various elements lay typically 10% from the measured ones, and within 25% four times in five, though small ones can be far off."}, "notes": ["The gradients are for atoms at rest. Vzz is the tensor's principal value of largest size. A coupling is the size of eQVzz/h, for the isotope's tabulated quadrupole moment Q (Stone, IAEA, INDC(NDS)-0833, 2021). A site's number counts its element's sites in the structure's order."], "caution": "Some of these results are doubtful; see the notes after them.", "values": {"sites": {"Y1": {"Vzz_1e21_V_per_m2": -5.62, "asymmetry": 0.86}, "Y2": {"Vzz_1e21_V_per_m2": -6.5, "asymmetry": 0.86}, "Y3": {"Vzz_1e21_V_per_m2": 6.11, "asymmetry": 0.92}, "Cu": {"Vzz_1e21_V_per_m2": 2.47, "asymmetry": 0.43, "Vzz_axis": "at 49° to its shortest bond (to Y)", "isotope": "63Cu", "quadrupole_coupling_size_MHz": 13.1, "highest_NQR_line_MHz": 6.76}, "N": {"Vzz_1e21_V_per_m2": 0.37, "asymmetry": 0.53, "isotope": "14N", "quadrupole_coupling_size_MHz": 0.183, "highest_NQR_line_MHz": 0.161}}}, "structure": {"cell": {"a": 6.482, "b": 6.853, "c": 11.541, "beta": 123.48}, "sites": [["Y", "4e", 0.1217, 0.0259, 0.2408], ["Y", "4e", 0.2518, 0.7104, 0.0591], ["Y", "4e", 0.352, 0.1991, 0.0594], ["Cu", "4e", 0.2882, 0.0691, 0.7517], ["N", "2a", 0, 0, 0]], "relaxed_in": "r²SCAN", "starting_structure": "a calculated one from the Alexandria database"}, "ground_state": {"method": "r²SCAN", "program": "dft", "energy_above_hull_meV_per_atom": 20, "magnetic_order": "none"}, "notes_on_the_results": {"notes": ["By Löwdin's projections, Cu's d orbitals hold 9.66 electrons, and dxy + dx²−y² − (dxz + dyz)/2 − dz² is −0.01, with z along the axis of Vzz. These counts move charge from anions to cations, so they compare only between sites with like neighbours, and to about 0.03 electron. A positive imbalance makes Vzz more positive, but uneven p orbitals, which aren't counted, often outweigh it.", "At Y1, Y2, Y3 and N, a coarser mesh of k-points may change the gradient by up to a quarter, or by 0.04 × 10²¹ V/m² where it is small.", "Where the asymmetry is near 1, Vzz's sign and axis say little."]}, "run_times": {"this_property": ["r²SCAN single point with electric field gradients, 2 runs (18 atoms): 26 s (216 k-points) and 27 s (480 k-points) on 16 vCPUs (Intel Xeon).", "r²SCAN single point (18 atoms, 216 k-points): 32 s on 16 vCPUs (AMD EPYC).", "Together these used 23 vCPU-minutes."]}}